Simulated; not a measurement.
{"formula": "Sc2In4O9", "space_group": "P-3c1", "property": "point defect", "of": {"defect": "Mg on Sc's site"}, "method": {"name": "r²SCAN supercell at one k-point, searched from several starting structures in PBEsol, relaxed in VASP, given its energies by single points in our DFT code, corrected for its size, and set against HSE06's band edges", "program": "VASP 6.6.1 for the supercells' structures, with our DFT code for their energies, our DFT code for the band edges and the permittivity, and pydefect 0.10.1 for the correction", "known_error": "Twenty-four acceptors' levels were 0.26 eV from measured ones on average, and mostly too deep, and localised holes were up to 0.8 eV too deep; formation energies were 0.5 eV off for Schottky and Frenkel pairs, nearly all in halides, and a like calculation of neutral oxygen vacancies was 0.8 eV off. All those tests but the oxygen vacancies' had VASP's energies for the supercells, and not our DFT code's. The cells weren't relaxed again in our DFT code, which would usually change the energies only slightly. A capture's relaxation and emission peak are more sensitive to that."}, "notes": ["Charges from +1 to −1 were calculated, in a supercell of 120 atoms whose images lie 10.9 Å apart. There, at one mean-value k-point, away from Γ, VASP relaxed twelve defect structures with PBEsol, and then, with r²SCAN, the best at each charge that the defect held. A relaxation stops, often at its first step in the second functional, once it is predicted to gain under 4 meV more in the first or 8 meV in the second, and that gain is counted. One that runs out of steps may have up to 50 meV left. The size correction (after Kumagai and Oba) uses a static permittivity of 13.3 to 15.8 by axis.", "The remaining notes are on the crystal's structure and ground state.", "The gap in r²SCAN is typically 20 to 30% too narrow, by our tests."], "caution": "Some of these results are doubtful; see the notes after them.", "values": {"host_band_gap_eV": 4.01, "stable_charges": [0, -1], "further_charges_may_be_stable": true, "transition_levels": [{"charges": "0/-1", "above_valence_band_eV": 0.87, "below_conduction_band_eV": 3.14, "kind": "hole localised at the defect"}], "formation_energy_with_fermi_level_at_valence_band_top_eV": {"+1": null, "0": 1.84, "-1": 2.7}, "formation_energy_with_fermi_level_in_mid_gap_eV": 0.7, "growth_for_these_energies": {"favours_the_defect": "most", "chemical_potentials_from_elements_at_0_K_eV": {"Mg": -4.85, "Sc": -7.99}, "in_equilibrium_with": ["the phases into which the crystal would decompose, in its place", "O₂ gas at 1000 K and 1 bar", "solid Sc₂O₃ from the Materials Project", "solid MgO from the Materials Project"]}, "unpaired_electrons": {"0": 1, "-1": 0}, "capture_of_a_carrier": {"charge_before": 0, "captures": "electron", "zero_phonon_line_eV": 3.14, "relaxation_energy_eV": 1.06, "mean_phonon_energy_meV": 49, "huang_rhys_factor": 21.3, "classical_barrier_to_nonradiative_capture_eV": 1.03, "emission_peak_if_radiative_eV": 2.09, "emission_width_at_300_K_eV": 0.62}}, "structure": {"cell": {"a": 5.441, "c": 14.524}, "sites": [["Sc", "4c", 0, 0, 0.1448], ["In", "4d", "1/3", "2/3", 0.0233], ["In", "4d", "1/3", "2/3", 0.3096], ["O", "6f", 0.2903, 0, 0.25], ["O", "12g", 0.0359, 0.3604, 0.9161]], "relaxed_in": "r²SCAN", "starting_structure": "a calculated one from the Alexandria database"}, "ground_state": {"method": "r²SCAN", "program": "our DFT code", "energy_above_hull_meV_per_atom": 41, "magnetic_order": "none"}, "notes_on_the_results": {"notes": ["Aligned by the mean electrostatic potential, HSE06's valence-band top lies 0.71 eV below r²SCAN's, and its conduction-band bottom 0.23 eV above r²SCAN's, whose gap is 3.07 eV with the supercell's settings. Unless it is said below, a deep level stays put while those edges move, so its depth changes by that edge's shift.", "The formation energies and levels are from single points in our DFT code with r²SCAN, at the same k-point, on the structures that VASP relaxed: the perfect cell's and the defect's at charges of +1, 0 and −1, and also as the trapped hole distorts it. The elements' energies are our DFT code's too, as the chemical potentials are. The structures, the spins, the orbitals that decide which states count and the relaxation that follows a capture are VASP's. So are r²SCAN's own gap and band edges above, and the energy by which the perfect crystal traps a carrier, which therefore compares only roughly with the energies here.", "At the level (0/−1) the hole is localised on a single O (one with 3 In and 1 Mg neighbours). Its energy is taken from the orbital that it empties, in the distorted cell with that orbital filled, since r²SCAN would spread it out, and moves with the valence-band top from r²SCAN to HSE06. It isn't known whether the defect can turn positive, since no starting structure put a second hole into the first one's distortion.", "At a charge of −1, it has 6 O at 2.07 to 2.21 Å, where Sc had 6 O at 2.07 to 2.20 Å. At a charge of 0 the defect has the localised hole. 74% of its orbital is on one O. The O's bond to Mg, of 2.07 Å, lengthens by 0.03 Å, and its 3 bonds to In, of 2.11 to 2.23 Å, lengthen by between 0.08 and 0.24 Å.", "At a charge of +1 it or the atoms near it can rearrange, but the best such structure that was found didn't come out stable: it has 5 O at 1.91 to 2.31 Å, where Sc had 6 O at 2.07 to 2.20 Å (of which 1 O is now 2.53 Å away), and lies 0.5 Å off the site, and one O atom has moved 1.3 Å off its site, and two O have formed a bond of 1.55 Å.", "These energies put the crystal 41 meV per atom above its competing phases of other formulas, so it is taken as level with them, which narrows the chemical potentials' range or fixes them.", "At a charge of 0 the defect can capture an electron from the conduction-band bottom, which frees 3.14 eV. The atoms then move, by 2.7 amu^½ Å in mass-weighted distance, and give 1.06 eV to phonons, so the emission peaks at 2.09 eV. Of that relaxation, 0.25 eV is the correction for the cell's size, mostly for the ions' polarisation beyond it. The motion and its forces are only those within the cell. By the forces that set off that motion, the phonons' mean energy is 49 meV, and so the Huang–Rhys factor is 21. That makes the band 0.54 eV wide at half its height in the cold, and 0.62 eV at 300 K. The two states' parabolas cross 1.0 eV up, which is the classical barrier to capture without light. Any error in HSE06's gap passes into these energies. Stiff modes rule the phonons' mean energy, so the Huang–Rhys factor is a lower bound. In our tests in GaN, this method's emission peaks were 0.15 to 0.9 eV too low.", "By this method a hole also traps itself in the perfect crystal, by 0.29 eV, so no more than the rest of its depth binds it to the defect.", "O₂ is taken as no richer than at 1000 K and 1 bar, and all else is at 0 K. With the Fermi level less than 1.31 eV below the conduction-band bottom its energy is below zero, so it would form until it had pushed the Fermi level back.", "Only the nearest neighbours are listed, so longer bonds may be left out. HSE06 often makes so wide a gap too narrow, by a few tenths of an eV or, in the widest, by over 2 eV, so levels may lie further from one edge or both than is given, and one just inside the true gap may be missed. The edges' error also passes into the formation energies of charged states, and of those with a shallow or localised carrier.", "With two or more holes, this defect may have a lower structure than the search found, since two O atoms can then bond, and not every pair was tried. So the values that this is likeliest to change aren't given, and the others are for the structures that were found."]}, "run_times": {"this_property": ["Our DFT code, r²SCAN single point, 6 runs: from 14 s (30 atoms, 36 k-points) to 2.3 min (120 atoms, 1 k-point, spin-polarised) on 4 vCPUs (Intel Xeon), summing to 6.9 min.", "Our DFT code, HSE06 single point with band energies (30 atoms, 36 k-points, bands at 2 k-points): 3.5 min on 16 vCPUs (Intel Xeon).", "Our DFT code, r²SCAN single point with band energies, 2 runs (30 atoms, 54 k-points): 11 s (bands at 4 k-points) and 31 s (bands at 14 k-points) on 4 vCPUs (Intel Xeon).", "Our DFT code, r²SCAN DFPT Γ-point phonons, permittivity and Born charges with their ground state (30 atoms, 36 k-points, further k-points of its own for the field's response): 2.0 min on 16 vCPUs (Intel Xeon).", "pydefect, finite-size charge corrections, 21 runs: 2 to 7 s each on 4 vCPUs, summing to 63 s.", "Its runs, timed or not, include those on the perfect crystal, and any on an element, but not those behind its hull of competing phases."]}}